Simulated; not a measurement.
{"formula": "TiOs", "space_group": "Pm-3m", "property": "relaxed structure and ground state", "method": {"name": "r²SCAN0", "program": "dft", "in_general": "The crystal is relaxed with density functional theory in a plane-wave PAW code, using r²SCAN0, a hybrid of r²SCAN with a quarter of exact exchange, with spin. DFT starts from a learned potential's guess (PET-MAD or PET-OMat) where that lies near the starting structure, and from the starting structure too where the guess goes far. A few collinear magnetic orders are tried wherever a moment survives, and the relaxation keeps the starting symmetry unless such an order lowers it. All this is at 0 K, for perfectly ordered crystals, without zero-point energy, spin–orbit coupling, a Hubbard U or long-range dispersion forces. Here r²SCAN relaxes each crystal first and searches its magnetic orders. r²SCAN0 then relaxes it again on a coarser k-mesh, and its energy is corrected to the usual mesh by the change that r²SCAN shows between the two. In HSE06, where we tested it, that leaves an error of about 2 meV per atom in an insulator, and up to 20 in a metal. Where both functionals give a crystal no moments and a gap of over 0.15 eV, and r²SCAN shows that the coarser mesh displaces its structure, that is corrected in the same way."}, "notes": ["r²SCAN0 began from r²SCAN's result, and ran on a coarser k-mesh. Its energy is corrected to the usual mesh by the change that r²SCAN shows between the two, which in a metal leaves it uncertain by 5 to 20 meV per atom."], "structure": {"cell": {"a": 3.068}, "sites": [["Ti", "1a", 0, 0, 0], ["Os", "1b", 0.5, 0.5, 0.5]], "relaxed_in": "r²SCAN0", "starting_structure": "a measured one from the Crystallography Open Database", "before_relaxation": {"space_group": "Pm-3m", "cell": {"a": 3.08}, "sites": [["Ti", "1a", 0, 0, 0], ["Os", "1b", 0.5, 0.5, 0.5]]}}, "values": {"volume_Å3_per_atom": 14.44, "density_g_per_cm3": 13.69, "formation_energy_eV_per_atom": -1.013, "band_gap_eV": 0.0, "magnetic_order": "none"}, "measured": ["Measured at an unlisted temperature: a = 3.080 Å (Russian Metallurgy, page 147, 1971; COD 1537945). The relaxed volume is 1.2% smaller."], "notes_on_the_results": {"notes": ["Relaxed TiOs: space group Pm-3m, 2 atoms in the primitive cell, 14.44 Å³ per atom, 13.69 g/cm³", "Neighbours: Ti has 8 Os at 2.66 Å and 6 Ti at 3.07 Å. Os has 8 Ti at 2.66 Å and 6 Os at 3.07 Å.", "Formation energy: −1.013 eV per atom, from ω-Ti (space group P6/mmm, ferrimagnetic in the lowest state that our search found in r²SCAN0, unlike the real metal; r²SCAN0 puts this form 99 meV per atom lower than hcp Ti) and hcp Os (space group P6_3/mmc).", "Magnetism: no moments. No lower state with moments came from a search in r²SCAN, or from a start with high spins in r²SCAN0.", "r²SCAN had relaxed the crystal to 14.62 Å³ per atom.", "Band gap (r²SCAN0): none, so it is a metal."]}, "run_times": {"this_calculation": ["r²SCAN single point, 6 runs (2 atoms): from 4 s (1,458 k-points) to 8 s (2,048 k-points, spin-polarised, light settings) on 4 vCPUs (Intel Xeon), summing to 36 s.", "r²SCAN relaxation, 2 runs (2 atoms, 4 steps): 5 s (3,456 k-points) and 13 s (6,750 k-points) on 4 vCPUs (Intel Xeon).", "r²SCAN0 single point, 3 runs (2 atoms, 1,458 k-points): from 23 s to 82 s (spin-polarised) on 16 vCPUs, summing to 3.0 min.", "r²SCAN0 relaxation (2 atoms, 1,458 k-points, 5 steps): 87 s on 16 vCPUs (AMD EPYC).", "Together these used 75 vCPU-minutes."]}}